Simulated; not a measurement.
{"formula": "ZrZn5", "space_group": "Cmmm", "property": "orbital make-up of the electronic states", "method": {"name": "r²SCAN, with Löwdin's projections of the states", "program": "our DFT code", "known_error": "In our tests on 61 crystals, our DFT code and VASP agreed within 0.05 eV on a centre and 1 point on a share nine times in ten, but another choice of orbitals often changes a share by 10 to 60% of itself, and typically moves a centre by 0.1 eV, or by 0.3 for an early metal's d and 0.7 for a metal's p."}, "notes": ["Our DFT code projects the states on free atoms' orbitals, made orthogonal by Löwdin's method, and our own script averages over energy, so counts and shares are approximate.", "A shell's centre is the mean energy of the middle 80% of its filled states, over all its element's atoms, and its marks are the means around their 10% and 90% points. Its count includes its share of the bonds, so a formally empty shell has one too.", "In our tests against measurement (in arXiv:1505.05245 and arXiv:2007.11150), r²SCAN put the d states of Zn and Cd 1.6 to 3.2 eV too high.", "Energies are from the Fermi level, and states are counted down to −17 eV. A shell may have gaps between its marks, so its centre is a mean and needn't be a level. Weight in a distant band can pull a mark far out, and the centre too.", "Densities of states are of both spins, and are converged to about 5%, except beside narrow peaks and in dips. Those at the Fermi level are averaged over about 0.1 eV, so beside a steep edge they take in its tail.", "The rest of the states lies in shells that aren't named, such as most elements' outer s, or in no orbital, as between the atoms. Most metals' empty p shells aren't projected on, so their neighbours' counts and shares take in part of that weight."], "values": {"filled_shells": {"Zr 4d": {"electrons_per_atom": 4.1, "centre_eV": -1.84, "lower_mark_eV": -5.8, "upper_mark_eV": -0.3}, "Zn 3d": {"electrons_per_atom": 10.0, "centre_eV": -7.47, "lower_mark_eV": -8.1, "upper_mark_eV": -7.0}}, "states_at_the_fermi_level_per_eV_per_atom": 0.34, "mean_states_per_eV_per_atom_in_ranges_from_the_fermi_level": {"−1.5 to 0 eV": 0.46, "−0.3 to 0 eV": 0.36, "0 to 0.3 eV": 0.35, "0 to 1.5 eV": 0.3}, "shares_at_the_fermi_level_percent": {"Zr 4d": 59, "Zn 3d": 3, "the rest": 38}, "states_at_the_fermi_level_per_eV_per_atom_of_its_element": {"Zr 4d": 1.21, "Zn 3d": 0.011}}, "structure": {"cell": {"a": 4.026, "b": 11.308, "c": 4.122}, "sites": [["Zr", "2a", 0, 0, 0], ["Zn", "2c", 0.5, 0, 0.5], ["Zn", "4i", 0, 0.3185, 0], ["Zn", "4j", 0, 0.1671, 0.5]], "relaxed_in": "r²SCAN", "starting_structure": "a calculated one from the Alexandria database"}, "ground_state": {"method": "r²SCAN", "program": "our DFT code", "energy_above_hull_meV_per_atom": 61, "magnetic_order": "none"}, "notes_on_the_results": {"notes": ["Within 1.5 eV of the Fermi level the density of states, per eV and atom and averaged over about 0.1 eV, is highest (0.61) at −0.85 eV. It stays above half of that from −2.18 to +0.58 eV, which reaches beyond those 1.5 eV. Within 1.5 eV of the Fermi level it is lowest (0.24) at +0.80 eV."]}, "run_times": {"this_property": ["Our DFT code, r²SCAN single point with density of states (6 atoms, 9×9×9 k-mesh, 4,624-point k-mesh for the density of states): 20 s on 16 vCPUs (AMD EPYC)."]}}